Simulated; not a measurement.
{"formula": "C4H7K3O12P2", "space_group": "P-1", "property": "band gap under pressure", "method": {"name": "r²SCAN+rVV10, from cells of slightly less and more volume with the shape and atoms relaxed, at 0 K", "program": "dft", "known_error": "In our tests of r²SCAN on nine mostly stiff crystals without moments, the gap's dE/d ln V was on average 1.0 eV from the measured one and its dE/dP 7 meV per GPa, though a soft crystal's error per GPa can be many times that."}, "notes": ["The remaining notes are on the crystal's structure and ground state.", "The gap in r²SCAN+rVV10 is typically 20 to 30% too narrow, by our tests."], "caution": "Some of these results are doubtful; see the notes after them.", "structure": {"cell": {"a": 8.464, "b": 8.869, "c": 9.807, "alpha": 113.42, "beta": 93.99, "gamma": 95.5}, "sites": [["K", "1a", 0, 0, 0], ["K", "1d", 0.5, 0, 0], ["K", "2i", 0.1738, 0.1804, 0.4479], ["K", "2i", 0.3295, 0.4409, 0.1866], ["H", "1g", 0, 0.5, 0.5], ["H", "1h", 0.5, 0.5, 0.5], ["H", "2i", 0.0657, 0.7841, 0.2623], ["H", "2i", 0.0834, 0.5024, 0.8967], ["H", "2i", 0.1949, 0.782, 0.528], ["H", "2i", 0.264, 0.5504, 0.831], ["H", "2i", 0.3759, 0.9109, 0.5478], ["H", "2i", 0.4464, 0.2537, 0.7808], ["C", "2i", 0.0513, 0.5948, 0.7285], ["C", "2i", 0.1495, 0.5914, 0.8621], ["C", "2i", 0.3065, 0.8435, 0.6013], ["C", "2i", 0.4019, 0.7129, 0.6144], ["P", "2i", 0.213, 0.1259, 0.7728], ["P", "2i", 0.2677, 0.792, 0.1387], ["O", "2i", 0.0422, 0.3022, 0.2562], ["O", "2i", 0.0581, 0.094, 0.6734], ["O", "2i", 0.0727, 0.4814, 0.6016], ["O", "2i", 0.1527, 0.7128, 0.2207], ["O", "2i", 0.1718, 0.7537, 0.9784], ["O", "2i", 0.2116, 0.2054, 0.9378], ["O", "2i", 0.2768, 0.9514, 0.7457], ["O", "2i", 0.2965, 0.9766, 0.2136], ["O", "2i", 0.34, 0.2188, 0.7123], ["O", "2i", 0.4081, 0.6955, 0.1099], ["O", "2i", 0.4321, 0.6078, 0.4862], ["O", "2i", 0.4452, 0.7117, 0.7361]], "relaxed_in": "r²SCAN+rVV10", "starting_structure": "a measured one from the Crystallography Open Database"}, "values": {"gap_slope_with_pressure_meV_per_GPa": 18.0, "gap_slope_with_log_volume_eV": -0.33, "least_direct_gap_slope_with_log_volume_eV": -0.65, "hydrostatic_bulk_modulus_GPa": 18.4}, "ground_state": {"method": "r²SCAN+rVV10", "program": "dft", "energy_above_hull_meV_per_atom": 116, "band_gap_eV": 5.5, "magnetic_order": "none"}, "notes_on_the_results": {"notes": ["With 2% less and more volume (steps of 0.02 in ln V), and the shape and atoms relaxed, the pressure changes by +0.37 and −0.36 GPa, which is a bulk modulus of 18.4 GPa. Each 1% of volume changes a by 0.56%, b by 0.29% and c by 0.15%, and the angles too.", "The r²SCAN+rVV10 gap changes by +5 meV when squeezed and by −8 meV when stretched, so dE/d ln V is −0.33 eV and dE/dP is 18.0 meV per GPa.", "The least direct gap changes by +12 meV when squeezed and by −14 meV when stretched, so its dE/d ln V is −0.65 eV and its dE/dP is 35.4 meV per GPa.", "A slope of under 1 eV in the volume is within the method's error, so even its sign is unsure."]}, "run_times": {"this_property": ["r²SCAN+rVV10 relaxation in a fixed cell, 11 runs (56 atoms, 75 k-points): from 84 s (9 steps) to 5.5 min (10 steps) on 16 vCPUs, summing to 35 min.", "r²SCAN+rVV10 single point with band energies, 3 runs (56 atoms, 18 k-points, bands at 66 k-points): 35 to 54 s each on 16 vCPUs (Intel Xeon), summing to 2.2 min.", "Together these used 9.9 vCPU-hours."]}}